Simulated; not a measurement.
{"formula": "C34H42Si4", "space_group": "P-1", "property": "refractive index and optical absorption", "method": {"name": "r²SCAN+rVV10 by independent particles, moved to HSE06's gap, without excitons, local fields, phonons or spin–orbit coupling", "program": "dft", "known_error": "In our tests on three crystals of molecules or rare-gas atoms the refractive index was 6 to 9% too high, partly because their relaxed cells are denser than the measured ones."}, "notes": ["Local fields, which are strong in a molecule or a molecular ion, would lower the index most along its bonds, and can halve the birefringence.", "The onsets rest on HSE06's gap, which is too narrow in such crystals, and leave out excitons, which lower a real edge and so take back much of that error, or reverse it. In our two tests, that gap lay 0.3 and 0.4 eV above the measured edge of absorption.", "Coordinates of k are in the reciprocal axes of the conventional cell."], "caution": "Some of these results are doubtful; see the notes after them.", "structure": {"cell": {"a": 5.644, "b": 11.082, "c": 13.824, "alpha": 99.89, "beta": 93.33, "gamma": 103.6}, "sites": [["Si", "2i", 0.1702, 0.1129, 0.2162], ["Si", "2i", 0.1962, 0.696, 0.3873], ["C", "2i", 0.0158, 0.4057, 0.0563], ["C", "2i", 0.0156, 0.3258, 0.7234], ["C", "2i", 0.0048, 0.7007, 0.4932], ["C", "2i", 0.0389, 0.311, 0.1099], ["C", "2i", 0.0878, 0.9742, 0.7244], ["C", "2i", 0.0732, 0.2298, 0.1546], ["C", "2i", 0.1965, 0.6096, 0.0085], ["C", "2i", 0.182, 0.341, 0.7881], ["C", "2i", 0.2124, 0.515, 0.0656], ["C", "2i", 0.2696, -0.0019, 0.1214], ["C", "2i", 0.3413, 0.5604, 0.3825], ["C", "2i", 0.3978, 0.7167, 0.0182], ["C", "2i", 0.3856, 0.3594, 0.8584], ["C", "2i", 0.3998, 0.2674, 0.9176], ["C", "2i", 0.4242, 0.5332, 0.1309], ["C", "2i", 0.4322, 0.201, 0.3102], ["C", "2i", 0.4334, 0.8476, 0.3973], ["H", "2i", -0.0827, 0.7794, 0.4986], ["H", "2i", 0.0417, 0.057, 0.7028], ["H", "2i", 0.1396, 0.3866, 0.5165], ["H", "2i", 0.127, 0.9152, 0.6587], ["H", "2i", 0.1323, 0.9589, 0.0577], ["H", "2i", 0.2105, 0.4704, 0.3517], ["H", "2i", 0.1159, 0.7105, 0.5628], ["H", "2i", 0.2558, 0.0079, 0.7749], ["H", "2i", 0.2466, 0.1855, 0.9113], ["H", "2i", 0.2987, 0.9187, 0.1538], ["H", "2i", 0.4977, 0.5708, 0.3391], ["H", "2i", 0.4079, 0.5572, 0.4577], ["H", "2i", 0.387, 0.7864, 0.9731], ["H", "2i", 0.3798, 0.2738, 0.3624], ["H", "2i", 0.4412, 0.0416, 0.0943], ["H", "2i", 0.3505, 0.9278, 0.4008], ["H", "2i", 0.436, 0.4615, 0.1739], ["H", "2i", 0.4389, 0.1346, 0.5363], ["H", "2i", 0.4113, 0.7533, 0.7249], ["H", "2i", 0.492, 0.1361, 0.3518], ["H", "2i", 0.5395, 0.8445, 0.3337]], "relaxed_in": "r²SCAN+rVV10", "starting_structure": "a measured one from the Crystallography Open Database"}, "values": {"refractive_index_at_long_wavelengths": 1.87, "electronic_permittivity": 3.5, "refractive_index_at_589_nm": 2.04, "refractive_index_at_589_nm_by_polarisation": {"at 50° from b": 1.52, "at 36° from c": 2.06, "at 38° from a": 2.45}, "birefringence_at_long_wavelengths": 0.55, "birefringence_at_589_nm": 0.932, "abbe_number": null, "onset_of_direct_absorption_at_1_per_μm_eV": 1.85, "onset_above_band_gap_eV": 0.1, "onset_of_direct_absorption_at_10_per_μm_eV": 2.31, "direct_absorption_at_589_nm_per_μm": 5.8, "efficiency_of_an_ideal_solar_cell_0.5_μm_thick_by_direct_absorption_percent": 18.9}, "ground_state": {"method": "r²SCAN+rVV10", "program": "dft", "energy_above_hull_meV_per_atom": 175, "magnetic_order": "none"}, "notes_on_the_results": {"notes": ["Every transition is moved up by 0.47 eV, which makes the least direct gap 1.85 eV, as in HSE06. The band gap in HSE06 is 1.75 eV, and without phonons nothing is absorbed between the two.", "The transition across r²SCAN+rVV10's least direct gap, at the zone-boundary point k = (0.5, −0.5, 0), is weak: its Kane energy 2|p|²/m is 0.39 eV, as a mean over polarisations. The first transition at that point whose mean Kane energy is 1 eV or more lies 1.14 eV higher.", "Some polarisation reaches 1 per μm at 1.85 eV, but from 2.52 to 2.91 eV none does, and only at 4.73 eV do they all. The first polarisation lies at 15° from b and the last at 42° from b, 54° apart. In between, the strongest absorption falls back to 0.00 per μm, at 2.62 eV.", "Up to 9 eV, the mean ε₂, smoothed by 0.1 eV, has 7 peaks, of which the lowest in energy and the most prominent are 1.5 at 2.3 eV, 4.3 at 3.4 eV, 1.3 at 5.9 eV and 4.4 at 6.7 eV.", "Light of 589 nm lies above the direct gap, so the index there is the real part of a complex one, which we haven't tested and which can change fast with the wavelength. The mean index doesn't rise from 656 nm to 486, where it is 2.24 and 1.82, so it has no Abbe number.", "Sunlight (AM1.5G) offers 21.0 mA/cm² above the band gap of 1.75 eV, of which a film 500 nm thick on a mirror, with no reflection at its front, absorbs 14.2 by direct transitions. With only the radiative loss of a perfect absorber with that gap, a film's efficiency would be 18.9%.", "A weaker band lies below the main absorption, and the onset at 1 per μm may be either's.", "The remaining notes are on the crystal's structure and ground state.", "The crystal's relaxation moved far from the starting structure.", "Its volume ends 10% smaller and its cell's a ends 7% shorter than in the measured structure from which it began. The calculation leaves out thermal and zero-point expansion.", "In our tests on crystals of molecules, so narrow a gap in r²SCAN+rVV10 was typically 25 to 40% narrower than HSE06's, which may itself be too narrow."]}, "run_times": {"this_property": ["HSE06 single point with band energies (80 atoms, 8 k-points, bands at 4 k-points): 36 s on 32 vCPUs (Intel Xeon).", "r²SCAN+rVV10 single point with independent-particle optics (80 atoms, 24 k-points, 294 bands, k·p interpolation between the k-points): 40 s on 16 vCPUs (AMD EPYC).", "r²SCAN+rVV10 single point with independent-particle optics (80 atoms, 24 k-points, 1 k-point for the optics, 96 empty bands): 28 s on 16 vCPUs (AMD EPYC).", "Together these used 37 vCPU-minutes."]}}